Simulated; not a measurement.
{"formula": "HfTi2GaC", "space_group": "P4/mmm", "property": "optical response and colour of a metal", "method": {"name": "r²SCAN", "program": "dft", "known_error": "In our tests on 21 metals, its reflectance near 633 nm missed the measured one by 4 percentage points in the median, but by 19 to 28 in copper, TiN and AuAl₂, and in an earlier test by 38 in VN."}, "notes": ["The spectrum is that of independent particles, without local fields or spin–orbit coupling. The free electrons' damping isn't calculated, but taken as 0.1 eV. The transitions between bands are smeared by 0.1 eV, and their lifetimes, which would smooth peaks and dips, are left out.", "A reflectance is a flat surface's at normal incidence, and the colour is that of its mirror reflection in daylight. They and ε are means over polarisations. The film is free-standing and has that mean ε, and the sunlight is AM1.5G. The sphere is far smaller than the wavelength, and a value for a range is a mean over photon energy. The dip is the lowest clear local minimum from 390 to 750 nm, and its place is only rough.", "These are the figures of the magnetic order that is given, and can change much with that order. The plasma energy and colour can be far off if the moments are false.", "The lowest plasmon is taken as the first energy at which ε₁ rises through zero with an ε₂ under 2, or under 5 if that zero is sharp. The strongest peak of energy loss can lie far higher. Over 8 eV ε₁ often grazes zero, so the plasmon can be many eV wide, and another zero could have counted. Its energy hasn't been tested against measurement."], "caution": "The crystal's structure or ground state is in some doubt; see the notes after the results.", "values": {"unscreened_plasma_energy_of_free_electrons_eV": 3.11, "polarisation_of_plasmon_and_onset": "none, as they are those of the mean ε", "lowest_plasmon_eV": 17.75, "interband_onset_eV": null, "reflectance_percent": {"450 nm": 56, "550 nm": 51, "633 nm": 45, "650 nm": 44}, "permittivity_at_633_nm": {"ε1": 17, "ε2": 15}, "dip_in_reflectance": {"wavelength_nm": 750, "reflectance_percent": 41}, "interband_ε2": {"0.5 eV": 29, "0.75 eV": 19, "1 eV": 18, "1.25 eV": 16, "1.5 eV": 14, "2 eV": 15, "3 eV": 19, "5 eV": 9.8}, "colour_CIELAB": {"L*": 76, "a*": -2, "b*": -5, "C*": 6}, "sunlight_absorbed_by_an_opaque_piece_percent": 52, "daylight_through_a_10_nm_film_percent": 20, "width_of_hyperbolic_range_eV": 0.0, "absorption_of_a_small_sphere_in_water_um2_per_um3": {"400 to 700 nm": 8.8, "700 to 1350 nm": 5.2}, "mean_interband_ε2_from_800_to_2500_nm": 18}, "structure": {"cell": {"a": 4.151, "c": 4.46}, "sites": [["Hf", "1a", 0, 0, 0], ["Ti", "2e", 0, 0.5, 0.5], ["Ga", "1c", 0.5, 0.5, 0], ["C", "1b", 0, 0, 0.5]], "relaxed_in": "r²SCAN", "starting_structure": "a calculated one from the Alexandria database"}, "ground_state": {"method": "r²SCAN", "program": "dft", "energy_above_hull_meV_per_atom": 109, "magnetic_order": "ferromagnetic", "kind_of_order_is_decided_in_this_method": false}, "notes_on_the_results": {"notes": ["The mean ε₁ first rises through zero at 0.68 eV, but with an ε₂ of 23 that is too damped to count as a plasmon. The lowest zero that is sharp, or has little loss, is the plasmon at 17.75 eV.", "Up to 8 eV, the mean ε₂ of the transitions between bands has local peaks of 26 at 2.7 eV and 12 at 5.4 eV. It is already over 1 at 0.3 eV, the lowest energy that is looked at, so no onset is given. A clear window, in which it stays under 1 just above the plasmon, is looked for only where the plasmon lies under 5 eV.", "Between 0.5 and 5 eV, a small sphere of it in water absorbs with its most prominent peak at 1.56 eV, where its cross-section for each volume is 6.0 μm² per μm³ and ε is 10 + 12i. By 5 eV that cross-section has risen further, to 46. The sphere's plasmon needs ε₁ near −3.5 and a small ε₂.", "From 3.43 eV to 4.23 eV, ε₁ is negative for one polarisation and positive for another, and that is the widest of several such stretches. But to count as hyperbolic it has to be larger in size than ε₂ in both, and no such range is 0.05 eV wide. Within that stretch it comes nearest at 4.16 eV, where ε is −1.2 + 11i across c and 1.5 + 15i along c.", "The remaining notes are on the crystal's structure and ground state.", "The magnetic order is undecided, since the lowest states are too close to rank with confidence. DFT often gives a metal weak moments that the real one lacks, so this one's may not be real."]}, "run_times": {"this_property": ["r²SCAN single point with independent-particle optics (5 atoms, 1,134 k-points, 567-point k-mesh for the optics, 74 bands, k·p interpolation between the k-points, spin-polarised): 77 s on 4 vCPUs (AMD EPYC)."]}}